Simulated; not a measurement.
{"reaction": "AlMeF2 → AlMeF + F", "what": "Loss of F from difluoro(methyl)aluminium as a radical, in the gas", "ligands": {"Me": "methyl"}, "about": "Each species is calculated as one uncharged molecule in vacuum, in its lowest form found, whatever its form in a real solid, liquid or vapour. Molecules are chosen to fill series, and some have never been made.", "series": ["Loss of F from MMeF2 as a radical, in the gas", "Loss of X from AlMeX2 as a radical, in the gas", "Loss of F from AlF2Z as a radical, in the gas", "Loss of F from AlFₙMe₃₋ₙ as a radical, in the gas"], "method": {"program": "The DFT code, in Gaussian basis sets, with all electrons and scalar relativity (X2C).", "structures": "Shapes, conformers and spins were searched with the learned potential OrbMol-v2. The lowest few of each spin were then relaxed in PBE0-D3(BJ), which also gave the harmonic vibrations. That used x2c-TZVPPall on C and H, and the energies' basis on other atoms.", "energies": "Single points on those structures, each with a search for lower electronic states, in x2c-TZVPPall (quadruple zeta from K on) with added diffuse functions, and with no counterpoise correction. Open shells are unrestricted, and so is a singlet where that lowers it. Each species has the spin that is lowest in ωB97M-V, which is the main method. ωB97M(2) is a double hybrid.", "CCSD(T)": "On restricted Hartree–Fock orbitals, in x2c-TZVPPall, plus MP2's change on going to x2c-QZVPPall with added diffuse functions. Hf to Hg instead have cc-pwCVTZ-PP and cc-pwCVQZ-PP, with core potentials. The valence is correlated, with any shells just under it, and the rest is frozen. It isn't extrapolated to a complete basis.", "thermal_terms": "An ideal gas at 1 bar, of rigid rotors with PBE0-D3(BJ)'s unscaled harmonic vibrations. The entropy of modes under about 100 cm⁻¹ is damped by Grimme's formula. Only one conformer counts, so entropies and free energies of floppy molecules are rough. All the methods share these terms, and the spin–orbit shift.", "charges_and_bond_orders": "Intrinsic charges and spin populations come from the DFT code's own form of intrinsic atomic orbitals, and bond orders are Wiberg–Mayer indices in similar orbitals.", "spin_orbit_coupling": "Only degenerate radicals' first-order lowering is counted, from their PBE0 orbitals, or for a free atom from the DFT code's built-in PBE atom."}, "check_against_measurements": "This reaction counts as unchecked, as the check had too few cases like it. On 36 measured main-group bond enthalpies (nearly all to H, halogens or alkyls, and none of them to Ga or In), ωB97M-V is off by a mean of 10 kJ/mol (3.1%), and passes the marks that were set beforehand.", "check_of_the_search": "Of 139 random reactions that were searched again, with 2.5 times the effort and other random starts, 0 of 263 species and 2 of 32 saddles came out over 4 kJ/mol lower. The largest fall in a barrier was 41 kJ/mol (13%). The reaction enthalpies moved by a mean of 0.1 kJ/mol (0.04%). That leaves out 1 whose repeat hadn't ended.", "products_less_reactants": {"enthalpy_at_298_K_kJ_per_mol": {"ωB97M-V": 662.8, "PBE0-D3(BJ)": 634.1, "r²SCAN-D4": 646.7, "ωB97M(2)": 656.1, "CCSD(T)": 663.9}, "agreement": "The 5 values agree on its sign. They span 30 kJ/mol, or 4% of ωB97M-V's.", "its_parts_kJ_per_mol": {"ωB97M-V electronic energy": 670.4, "spin–orbit shift": -1.7, "PBE0-D3(BJ) zero-point energy": -9.6, "heating to 298 K": 3.7}, "PBE0-D3(BJ)_entropy_at_298_K_J_per_mol_K": 137, "ωB97M-V_Gibbs_energy_at_1_bar_kJ_per_mol": {"298 K": 622, "500 K": 594, "700 K": 566}, "D3(BJ)_dispersion's_part_of_PBE0's_value_kJ_per_mol": 0.8}, "the_broken_bond_in_PBE0-D3(BJ)": {"ligand": "F", "distances_Å": {"Al–F": 1.644}, "bond_order": 0.66, "relaxed_force_constant_N_per_m": 465, "ligand's_intrinsic_charge_e": -0.61, "ligand's_Bader_charge_e": -0.88, "electronic_energy_to_part_the_unrelaxed_fragments_kJ_per_mol": 644, "their_relaxation_afterwards_kJ_per_mol": {"the rest": -3, "the ligand": 0}}, "ceilings_on_the_rate": {"method": "A rough ceiling, as no path was searched: the equilibrium constant, times the rate at which the two products would rejoin if every collision of hard spheres 5 Å across did so, and at most kT/h. A barrier to rejoining, a change of spin or the need to line up makes the real rate lower, perhaps by powers of ten. It's the forward rate alone, in the high-pressure limit, so a small molecule at a reactor's pressure can be far slower, and a surface far faster. The rates aren't checked against measurements, and an error of 10 kJ/mol changes one 8-fold at 300 °C. The methods share their entropies, whose error can be tenfold too, and isn't in the spread.", "200 °C": {"log10_of_the_rate_per_s": {"ωB97M-V": -56.0, "PBE0-D3(BJ)": -52.8, "r²SCAN-D4": -54.2, "ωB97M(2)": -55.2, "CCSD(T)": -56.1}, "spread_across_methods_in_powers_of_ten": 3.3, "in_ωB97M-V": {"set_by": "the products' parting", "ΔH_kJ_per_mol": 664, "log10_of_the_prefactor_of_exp(−ΔH/RT)_per_s": 17.3}}, "300 °C": {"log10_of_the_rate_per_s": {"ωB97M-V": -43.2, "PBE0-D3(BJ)": -40.6, "r²SCAN-D4": -41.8, "ωB97M(2)": -42.6, "CCSD(T)": -43.3}, "spread_across_methods_in_powers_of_ten": 2.7, "in_ωB97M-V": {"set_by": "the products' parting", "ΔH_kJ_per_mol": 664, "log10_of_the_prefactor_of_exp(−ΔH/RT)_per_s": 17.3}}, "400 °C": {"log10_of_the_rate_per_s": {"ωB97M-V": -34.3, "PBE0-D3(BJ)": -32.0, "r²SCAN-D4": -33.0, "ωB97M(2)": -33.7, "CCSD(T)": -34.4}, "spread_across_methods_in_powers_of_ten": 2.3, "in_ωB97M-V": {"set_by": "the products' parting", "ΔH_kJ_per_mol": 664, "log10_of_the_prefactor_of_exp(−ΔH/RT)_per_s": 17.3}}}, "species": [{"species": "AlMeF2", "name": "difluoro(methyl)aluminium", "formula": "CH3AlF2", "spin": "singlet", "starts_relaxed": {"by the learned potential": 24, "by DFT, until clearly higher": 3}, "in_PBE0-D3(BJ)": {"bonds_to_the_centre": [{"ligand": "Me", "count": 1, "distances_Å": {"Al–C": 1.924}, "bond_order": 0.85, "relaxed_force_constant_N_per_m": 253, "ligand's_intrinsic_charge_e": -0.36}, {"ligand": "F", "count": 2, "distances_Å": {"Al–F": 1.644}, "bond_order": 0.66, "relaxed_force_constant_N_per_m": 465, "ligand's_intrinsic_charge_e": -0.61}], "angles_degrees": {"C–Al–F": [121, 122], "F–Al–F": [116]}, "centre's_charge_e": {"intrinsic": 1.58, "Bader": 2.46}, "dipole_moment_D": 2.3, "highest_filled_level_eV": -9.34, "orbital_gap_eV": 8.42, "zero_point_energy_kJ_per_mol": 106.7, "entropy_at_298_K_J_per_mol_K": 316, "strongest_harmonic_infrared_bands_[cm⁻¹,km/mol]": [[238, 51], [248, 40], [680, 71], [830, 147], [913, 197]], "atoms_Å": "Al 0.000 0.000 0.000; C -1.050 0.591 1.500; H -0.998 -0.109 2.334; H -2.100 0.694 1.212; H -0.717 1.573 1.844; F 0.318 0.996 -1.269; F 0.620 -1.520 -0.093"}}, {"species": "AlMeF", "name": "fluoro(methyl)aluminium", "formula": "CH3AlF", "spin": "doublet", "⟨S²⟩_in_ωB97M-V": 0.752, "starts_relaxed": {"by the learned potential": 24, "by DFT, until clearly higher": 3}, "in_PBE0-D3(BJ)": {"bonds_to_the_centre": [{"ligand": "Me", "count": 1, "distances_Å": {"Al–C": 1.965}, "bond_order": 0.88, "relaxed_force_constant_N_per_m": 200, "ligand's_intrinsic_charge_e": -0.35}, {"ligand": "F", "count": 1, "distances_Å": {"Al–F": 1.662}, "bond_order": 0.68, "relaxed_force_constant_N_per_m": 416, "ligand's_intrinsic_charge_e": -0.61}], "angles_degrees": {"C–Al–F": [116]}, "centre's_charge_e": {"intrinsic": 0.96, "Bader": 1.59}, "centre's_intrinsic_spin_population": 0.8, "dipole_moment_D": 1.95, "highest_filled_level_eV": -5.77, "orbital_gap_eV": 3.37, "zero_point_energy_kJ_per_mol": 97.0, "entropy_at_298_K_J_per_mol_K": 295, "strongest_harmonic_infrared_bands_[cm⁻¹,km/mol]": [[191, 13], [588, 22], [670, 31], [812, 126], [1436, 5]], "atoms_Å": "Al 0.000 0.000 0.000; C -0.793 0.420 -1.748; H -1.883 0.397 -1.656; H -0.498 -0.350 -2.465; H -0.489 1.395 -2.128; F -0.405 -1.472 0.655"}}, {"species": "F", "name": "fluorine atom", "formula": "F", "smiles": "[F]", "spin": "doublet", "⟨S²⟩_in_ωB97M-V": 0.752}], "run_times": ["search over shapes, conformers and spins, with the learned potential OrbMol-v2, 2 runs (6 to 7 atoms): 21 to 25 s each on 4 vCPUs (AMD EPYC, Intel Xeon).", "PBE0-D3(BJ) relaxations and vibrations, in the DFT code, 3 runs (1 to 7 atoms): 4 to 78 s each on 4 vCPUs (AMD EPYC).", "single points in four functionals, with PBE0's charges and bond orders, in the DFT code, 3 runs (1 to 7 atoms): 3 to 34 s each on 4 vCPUs (AMD EPYC).", "CCSD(T) in a triple-zeta basis, and MP2 in a quadruple-zeta one, in the DFT code (7 atoms): 17 s on 8 vCPUs (AMD EPYC).", "CCSD(T) in a triple-zeta basis, and MP2 in a quadruple-zeta one, in the DFT code, 2 runs (1 to 6 atoms): 4 to 20 s each on 4 vCPUs (AMD EPYC).", "PBE0-D3(BJ) single points of the two unrelaxed fragments, in the DFT code (6 atoms): 6 s on 4 vCPUs (AMD EPYC)."]}